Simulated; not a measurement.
{"formula": "AgAlSiO4", "space_group": "I-4", "property": "phonon spectrum", "method": {"name": "harmonic phonons by finite displacements in r²SCAN", "program": "The DFT code for the forces and phonopy 4.13 for the interpolation, with our own scripts for the force constants and sums", "known_error": "In our tests of r²SCAN on insulators without moments, the highest optical frequency at Γ, without any longitudinal shift, was typically 1.3% from the measured one (91 crystals) and the entropy at 298 K 1.2% (62), with nine in ten within about 6 and 4%, but one soft polar mode was 30% too low."}, "notes": ["The force constants are from frozen waves at 10 distinct wavevectors, on a superlattice that is at least 14 Å across.", "The LO–TO splitting is from Born charges and ε∞ found by perturbation theory with r²SCAN.", "The optical frequencies at Γ are without the shift of the longitudinal modes.", "The sums over the modes are given whether or not the crystal survives to each temperature, and leave out anharmonicity and thermal expansion.", "An instability between the calculated wavevectors could be missed, as could a weak one to a uniform strain.", "The Debye temperature is that of a Debye spectrum with the same mean frequency, and can lie far from the usual one, which rests on the sound waves.", "The dispersion's lines are in the reciprocal axes of the conventional cell, and run from Γ up to the wave that doubles the primitive cell. A point with * is interpolated, which is least sure for the lowest branches, and can make a real mode imaginary. At ζ = 0 the longitudinal modes have their shift for that direction.", "Wavevectors q are in the reciprocal axes of the conventional cell.", "The remaining notes are on the crystal's structure and ground state.", "r²SCAN puts Cu's and Ag's filled d levels too high, so such a compound's gap is typically 0.8 to 1.5 eV too narrow, and can close."], "structure": {"cell": {"a": 4.991, "c": 7.614}, "sites": [["Ag", "2a", 0, 0, 0], ["Al", "2b", 0, 0, 0.5], ["Si", "2c", 0, 0.5, 0.25], ["O", "8g", 0.1246, 0.2633, 0.3716]], "relaxed_in": "r²SCAN", "starting_structure": "a calculated one from the Alexandria database"}, "values": {"has_imaginary_modes": false, "highest_frequency_cm-1": 1069, "optical_frequencies_at_gamma_cm-1": [82, 107, 107, 201, 201, 354, 397, 403, 434, 434, 435, 646, 670, 670, 966, 967, 978, 978], "highest_longitudinal_frequency_at_gamma_cm-1": 1069, "frequencies_at_zone_boundary_cm-1": {"q = (1/2, 0, 1/2)": [44, 68, 81, 104, 114, 187, 246, 278, 310, 324, 399, 408, 443, 473, 639, 665, 716, 970, 977, 994, 1044], "q = (1/2, 1/2, 0)": [56, 67, 80, 121, 167, 183, 237, 259, 314, 336, 349, 416, 428, 553, 585, 684, 702, 973, 975, 994, 1049], "q = (0, 0, 1)": [58, 58, 65, 120, 120, 270, 274, 274, 291, 367, 367, 367, 417, 534, 582, 701, 701, 979, 979, 990, 1065]}, "dispersion_cm-1": {"(ζ, 0, 0)": {"ζ = 0": [0, 0, 0, 82, 107, 119, 201, 204, 354, 397, 403, 434, 435, 474, 646, 670, 712, 966, 967, 978, 1065], "ζ = 1/4*": [39, 47, 75, 103, 113, 139, 193, 218, 341, 378, 394, 432, 438, 480, 652, 654, 718, 967, 973, 983, 1058], "ζ = 1/2": [57, 71, 86, 111, 157, 194, 206, 254, 284, 361, 390, 421, 437, 494, 611, 671, 727, 972, 977, 993, 1046], "ζ = 3/4*": [59, 73, 79, 109, 154, 228, 244, 275, 287, 354, 380, 399, 425, 522, 576, 692, 720, 976, 981, 991, 1054], "ζ = 1": [58, 58, 65, 120, 120, 270, 274, 274, 291, 367, 367, 367, 417, 534, 582, 701, 701, 979, 979, 990, 1065]}, "(ζ, ζ, 0)": {"ζ = 0": [0, 0, 0, 82, 107, 119, 201, 204, 354, 397, 403, 434, 435, 474, 646, 670, 712, 966, 967, 978, 1065], "ζ = 1/8*": [34, 35, 62, 89, 117, 122, 198, 210, 349, 383, 399, 429, 434, 487, 648, 663, 711, 967, 971, 980, 1063], "ζ = 1/4": [49, 59, 90, 116, 122, 156, 191, 237, 334, 353, 394, 420, 432, 513, 634, 663, 710, 968, 974, 986, 1056], "ζ = 3/8*": [54, 74, 78, 122, 151, 178, 211, 269, 310, 332, 375, 415, 430, 537, 604, 676, 706, 971, 975, 992, 1051], "ζ = 1/2": [56, 67, 80, 121, 167, 183, 237, 259, 314, 336, 349, 416, 428, 553, 585, 684, 702, 973, 975, 994, 1049]}, "(0, 0, ζ)": {"ζ = 0": [0, 0, 0, 97, 107, 107, 201, 201, 354, 403, 426, 434, 434, 485, 646, 670, 670, 967, 978, 978, 1069], "ζ = 1/4*": [30, 30, 52, 109, 112, 112, 206, 206, 354, 392, 426, 426, 428, 491, 638, 675, 675, 971, 979, 979, 1069], "ζ = 1/2": [48, 48, 67, 118, 118, 160, 227, 227, 349, 376, 406, 406, 425, 507, 617, 686, 686, 979, 979, 979, 1067], "ζ = 3/4*": [56, 56, 66, 120, 120, 223, 257, 257, 325, 368, 381, 381, 419, 525, 594, 697, 697, 979, 979, 987, 1065], "ζ = 1": [58, 58, 65, 120, 120, 270, 274, 274, 291, 367, 367, 367, 417, 534, 582, 701, 701, 979, 979, 990, 1065]}}, "density_of_states": {"bin_width_cm-1": 100, "percent_of_modes": [15, 14, 11, 13, 12, 4, 8, 5, 0, 14, 5]}, "mean_frequency_cm-1": 453, "mean_frequency_by_element_cm-1": {"Ag": 79, "Al": 480, "Si": 587, "O": 506}, "debye_temperature_of_the_mean_frequency_K": 868, "widest_gap_cm-1": 238, "branch_groups": [{"branches": 13, "range_cm-1": [0, 443], "kinetic_energy_percent": {"O": 56, "Ag": 23, "Al": 11}}, {"branches": 1, "range_cm-1": [473, 553], "kinetic_energy_percent": {"O": 57, "Al": 33, "Si": 10}}, {"branches": 3, "range_cm-1": [562, 728], "kinetic_energy_percent": {"O": 38, "Al": 35, "Si": 27}}, {"branches": 3, "range_cm-1": [966, 995], "kinetic_energy_percent": {"O": 76, "Si": 19}}, {"branches": 1, "range_cm-1": [1044, 1069], "kinetic_energy_percent": {"O": 69, "Si": 29}}], "zero_point_energy_meV_per_atom": 84.2, "vibrational_free_energy_meV_per_atom": {"50 K": 84, "100 K": 82, "200 K": 72, "298 K": 55, "600 K": -28, "1000 K": -191}, "vibrational_entropy_J_per_K_mol_atoms": {"50 K": 2.2, "100 K": 6.1, "200 K": 13.3, "298 K": 19.3, "600 K": 33.0, "1000 K": 44.7}, "isochoric_heat_capacity_J_per_K_mol_atoms": {"50 K": 3.8, "100 K": 7.7, "200 K": 13.2, "298 K": 16.9, "600 K": 21.9, "1000 K": 23.7}, "isochoric_specific_heat_at_298_K_J_per_g_K": 0.52, "mean_on_site_force_constant_N_per_m": {"Ag": 50, "Al": 454, "Si": 743, "O": 336}, "rms_displacement_along_one_axis_at_298_K_Å": {"Ag": 0.123, "Al": 0.078, "Si": 0.078, "O": 0.099}, "rms_displacement_along_one_axis_at_0_K_Å": {"Ag": 0.048, "Al": 0.045, "Si": 0.043, "O": 0.059}, "rms_displacement_by_axis_at_298_K_Å": {"Ag": {"c": 0.146, "perpendicular to c": 0.11}, "Al": {"c": 0.082, "perpendicular to c": 0.076}, "Si": {"c": 0.079, "perpendicular to c": 0.077}, "O": {"c": 0.107, "perpendicular to c": 0.095}}}, "ground_state": {"method": "r²SCAN", "program": "dft", "energy_above_hull_meV_per_atom": 30, "magnetic_order": "none"}, "notes_on_the_results": {"notes": ["The zone's boundary is listed only where a wave doubles the cell. The softest mode there has 74% of its kinetic energy on Ag and 16% on O, and moves the atoms mostly along c. Ag moves furthest."]}, "run_times": {"this_property": ["r²SCAN single point, 13 runs (7 atoms, 256 k-points): 12 to 16 s each on 4 vCPUs (AMD EPYC), summing to 2.9 min.", "r²SCAN single point, 104 runs: from 6 s (14 atoms, 128 k-points) to 20 s (28 atoms, 64 k-points) on 16 vCPUs (AMD EPYC), summing to 21 min.", "r²SCAN DFPT permittivity and Born charges with their ground state (7 atoms, 5×5×5 k-mesh, further k-points of its own for the field's response): 11 s on 4 vCPUs (AMD EPYC).", "phonopy, phonon spectrum and thermal properties from given force constants (7 atoms): 5 s on 4 vCPUs (AMD EPYC).", "phonopy, phonon density of states from given force constants (7 atoms): 3 s on 4 vCPUs (AMD EPYC).", "phonopy, phonon dispersion from given force constants (7 atoms): 2 s on 4 vCPUs (AMD EPYC).", "Together these used 5.8 vCPU-hours."]}}